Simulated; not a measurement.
{"formula": "NaSn(HPO4)F", "space_group": "Pnma", "property": "infrared spectrum", "method": {"name": "r²SCAN+rVV10, from the harmonic vibrations at Γ and the Born charges, with the response to a field in r²SCAN", "program": "dft", "known_error": "In our tests of r²SCAN on 200 measured infrared and Raman lines of 41 crystals, half of the frequencies were within 1.6% and nine in ten within 7%, soft ones worst, but no intensity was compared with a measurement."}, "notes": ["By symmetry, the optical modes are 17Ag + 10B1g + 17B2g + 10B3g, seen in Raman spectra alone; 16B1u + 9B2u + 16B3u, seen in infrared spectra alone; and 10Au, seen in neither.", "Only a few kinds of bond are examined in naming a mode's motion, so it may also stretch others.", "The lines are at their harmonic, transverse frequencies. Stability away from Γ wasn't calculated. Intensities are areas, averaged over directions and for a mole of the formula as it's written. A relative one has the largest as 100, and is null where symmetry forbids the line. Brackets give the direction of the field that is absorbed. Only the main shares of the kinetic energy are given.", "Harmonic stretches of bonds to H lie several per cent above the real ones.", "The values leave out spin–orbit coupling.", "The remaining notes are on the crystal's structure and ground state.", "The gap in r²SCAN+rVV10 is typically 20 to 30% too narrow, by our tests."], "caution": "Some of these results are doubtful; see the notes after them.", "values": {"infrared_active_lines": 41, "strongest_line_cm-1": 1030, "its_intensity_km_per_mol": 1299, "total_intensity_km_per_mol": 6473, "highest_polar_longitudinal_frequency_cm-1": 3444, "lines": [{"frequency_cm-1": 28, "symmetry": "Au", "relative_intensity": null, "raman_active": false, "kinetic_energy": "Sn 56%, O 19%"}, {"frequency_cm-1": 29, "symmetry": "B1g", "relative_intensity": null, "raman_active": true, "kinetic_energy": "O 47%, F 24%"}, {"frequency_cm-1": 38, "symmetry": "B1u (∥ c)", "relative_intensity": 0, "raman_active": false, "kinetic_energy": "Sn 59%, O 17%"}, {"frequency_cm-1": 41, "symmetry": "B3g", "relative_intensity": null, "raman_active": true, "kinetic_energy": "O 55%, F 25%"}, {"frequency_cm-1": 52, "symmetry": "B2u (∥ b)", "relative_intensity": 16, "raman_active": false, "kinetic_energy": "O 45%, F 25%, Na 23%"}, {"frequency_cm-1": 53, "symmetry": "Ag", "relative_intensity": null, "raman_active": true, "kinetic_energy": "Sn 67%, O 20%"}, {"frequency_cm-1": 54, "symmetry": "Au", "relative_intensity": null, "raman_active": false, "kinetic_energy": "O 50%, F 32%"}, {"frequency_cm-1": 54, "symmetry": "B3g", "relative_intensity": null, "raman_active": true, "kinetic_energy": "Sn 74%, O 16%"}, {"frequency_cm-1": 55, "symmetry": "B1g", "relative_intensity": null, "raman_active": true, "kinetic_energy": "Sn 69%, O 26%"}, {"frequency_cm-1": 57, "symmetry": "B3u (∥ a)", "relative_intensity": 0, "raman_active": false, "kinetic_energy": "Sn 59%"}, {"frequency_cm-1": 62, "symmetry": "B2g", "relative_intensity": null, "raman_active": true, "kinetic_energy": "Sn 80%"}, {"frequency_cm-1": 88, "symmetry": "Au", "relative_intensity": null, "raman_active": false, "kinetic_energy": "Na 54%, O 23%, Sn 20%"}, {"frequency_cm-1": 91, "symmetry": "B2u (∥ b)", "relative_intensity": 0, "raman_active": false, "kinetic_energy": "Na 51%, Sn 25%, O 21%"}, {"frequency_cm-1": 92, "symmetry": "B2g", "relative_intensity": null, "raman_active": true, "kinetic_energy": "Sn 60%, O 22%"}, {"frequency_cm-1": 94, "symmetry": "Ag", "relative_intensity": null, "raman_active": true, "kinetic_energy": "O 39%, Sn 34%"}, {"frequency_cm-1": 110, "symmetry": "Ag", "relative_intensity": null, "raman_active": true, "kinetic_energy": "Sn 55%, O 33%"}, {"frequency_cm-1": 111, "symmetry": "B3u (∥ a)", "relative_intensity": 1, "raman_active": false, "kinetic_energy": "O 53%, Sn 31%"}, {"frequency_cm-1": 124, "symmetry": "B1u (∥ c)", "relative_intensity": 0, "raman_active": false, "kinetic_energy": "Sn 33%, F 23%, O 20%"}, {"frequency_cm-1": 128, "symmetry": "B2g", "relative_intensity": null, "raman_active": true, "kinetic_energy": "O 37%, F 30%, P 20%", "motion": "shifts HPO₄ groups"}, {"frequency_cm-1": 131, "symmetry": "B3g", "relative_intensity": null, "raman_active": true, "kinetic_energy": "Na 49%, O 43%"}, {"frequency_cm-1": 132, "symmetry": "B1g", "relative_intensity": null, "raman_active": true, "kinetic_energy": "Na 51%, O 41%"}, {"frequency_cm-1": 145, "symmetry": "B3u (∥ a)", "relative_intensity": 0, "raman_active": false, "kinetic_energy": "O 45%, F 18%"}, {"frequency_cm-1": 148, "symmetry": "B3g", "relative_intensity": null, "raman_active": true, "kinetic_energy": "O 55%, F 19%"}, {"frequency_cm-1": 149, "symmetry": "Au", "relative_intensity": null, "raman_active": false, "kinetic_energy": "O 68%, Na 15%"}, {"frequency_cm-1": 150, "symmetry": "B1g", "relative_intensity": null, "raman_active": true, "kinetic_energy": "O 48%, F 20%"}, {"frequency_cm-1": 152, "symmetry": "B2u (∥ b)", "relative_intensity": 0, "raman_active": false, "kinetic_energy": "O 62%, Na 16%"}, {"frequency_cm-1": 155, "symmetry": "Ag", "relative_intensity": null, "raman_active": true, "kinetic_energy": "O 52%, P 21%, F 21%", "motion": "shifts HPO₄ groups"}, {"frequency_cm-1": 158, "symmetry": "Au", "relative_intensity": null, "raman_active": false, "kinetic_energy": "O 71%, Sn 21%"}, {"frequency_cm-1": 161, "symmetry": "B2u (∥ b)", "relative_intensity": 21, "raman_active": false, "kinetic_energy": "O 71%, Sn 19%"}, {"frequency_cm-1": 171, "symmetry": "B3g", "relative_intensity": null, "raman_active": true, "kinetic_energy": "O 87%", "motion": "turns HPO₄ groups"}, {"frequency_cm-1": 173, "symmetry": "B1u (∥ c)", "relative_intensity": 0, "raman_active": false, "kinetic_energy": "Na 59%, Sn 18%"}, {"frequency_cm-1": 176, "symmetry": "B1g", "relative_intensity": null, "raman_active": true, "kinetic_energy": "O 92%", "motion": "turns HPO₄ groups"}, {"frequency_cm-1": 178, "symmetry": "B3u (∥ a)", "relative_intensity": 2, "raman_active": false, "kinetic_energy": "Na 63%, O 17%"}, {"frequency_cm-1": 184, "symmetry": "B2g", "relative_intensity": null, "raman_active": true, "kinetic_energy": "Na 70%"}, {"frequency_cm-1": 187, "symmetry": "Ag", "relative_intensity": null, "raman_active": true, "kinetic_energy": "Na 66%, F 16%"}, {"frequency_cm-1": 194, "symmetry": "B2g", "relative_intensity": null, "raman_active": true, "kinetic_energy": "Na 76%"}, {"frequency_cm-1": 201, "symmetry": "Au", "relative_intensity": null, "raman_active": false, "kinetic_energy": "F 50%, O 45%"}, {"frequency_cm-1": 202, "symmetry": "B2u (∥ b)", "relative_intensity": 3, "raman_active": false, "kinetic_energy": "O 49%, F 46%"}, {"frequency_cm-1": 207, "symmetry": "Ag", "relative_intensity": null, "raman_active": true, "kinetic_energy": "Na 89%"}, {"frequency_cm-1": 220, "symmetry": "B3g", "relative_intensity": null, "raman_active": true, "kinetic_energy": "F 52%, Na 24%, O 20%"}, {"frequency_cm-1": 220, "symmetry": "B1g", "relative_intensity": null, "raman_active": true, "kinetic_energy": "F 52%, Na 24%, O 20%"}, {"frequency_cm-1": 234, "symmetry": "B1u (∥ c)", "relative_intensity": 4, "raman_active": false, "kinetic_energy": "O 35%, Na 27%, P 17%"}, {"frequency_cm-1": 238, "symmetry": "B2g", "relative_intensity": null, "raman_active": true, "kinetic_energy": "O 40%, Sn 23%, P 20%"}, {"frequency_cm-1": 241, "symmetry": "B1u (∥ c)", "relative_intensity": 5, "raman_active": false, "kinetic_energy": "Na 38%, O 27%, F 19%"}, {"frequency_cm-1": 245, "symmetry": "Ag", "relative_intensity": null, "raman_active": true, "kinetic_energy": "O 47%, Na 19%"}, {"frequency_cm-1": 247, "symmetry": "B3u (∥ a)", "relative_intensity": 17, "raman_active": false, "kinetic_energy": "O 55%, Sn 21%, P 17%"}, {"frequency_cm-1": 253, "symmetry": "B2g", "relative_intensity": null, "raman_active": true, "kinetic_energy": "F 43%, Na 32%, O 16%"}, {"frequency_cm-1": 255, "symmetry": "B3u (∥ a)", "relative_intensity": 2, "raman_active": false, "kinetic_energy": "F 68%"}, {"frequency_cm-1": 256, "symmetry": "B1u (∥ c)", "relative_intensity": 0, "raman_active": false, "kinetic_energy": "F 40%, Na 26%, O 22%"}, {"frequency_cm-1": 259, "symmetry": "Ag", "relative_intensity": null, "raman_active": true, "kinetic_energy": "F 45%, Na 16%"}, {"frequency_cm-1": 261, "symmetry": "B1u (∥ c)", "relative_intensity": 0, "raman_active": false, "kinetic_energy": "O 70%, Na 18%", "motion": "turns HPO₄ groups"}, {"frequency_cm-1": 269, "symmetry": "B2g", "relative_intensity": null, "raman_active": true, "kinetic_energy": "O 77%", "motion": "turns HPO₄ groups"}, {"frequency_cm-1": 270, "symmetry": "B3u (∥ a)", "relative_intensity": 0, "raman_active": false, "kinetic_energy": "Na 77%"}, {"frequency_cm-1": 380, "symmetry": "B3u (∥ a)", "relative_intensity": 0, "raman_active": false, "kinetic_energy": "O 94%", "motion": "bends HPO₄ groups"}, {"frequency_cm-1": 384, "symmetry": "Ag", "relative_intensity": null, "raman_active": true, "kinetic_energy": "O 92%", "motion": "bends HPO₄ groups"}, {"frequency_cm-1": 404, "symmetry": "Au", "relative_intensity": null, "raman_active": false, "kinetic_energy": "O 95%", "motion": "bends HPO₄ groups"}, {"frequency_cm-1": 407, "symmetry": "B3g", "relative_intensity": null, "raman_active": true, "kinetic_energy": "O 94%", "motion": "bends HPO₄ groups"}, {"frequency_cm-1": 409, "symmetry": "B2u (∥ b)", "relative_intensity": 8, "raman_active": false, "kinetic_energy": "O 97%", "motion": "bends HPO₄ groups"}, {"frequency_cm-1": 412, "symmetry": "B1g", "relative_intensity": null, "raman_active": true, "kinetic_energy": "O 96%", "motion": "bends HPO₄ groups"}, {"frequency_cm-1": 418, "symmetry": "B1u (∥ c)", "relative_intensity": 1, "raman_active": false, "kinetic_energy": "O 94%", "motion": "bends HPO₄ groups"}, {"frequency_cm-1": 422, "symmetry": "B2g", "relative_intensity": null, "raman_active": true, "kinetic_energy": "O 91%", "motion": "bends HPO₄ groups"}, {"frequency_cm-1": 463, "symmetry": "B2g", "relative_intensity": null, "raman_active": true, "kinetic_energy": "F 77%", "motion": "stretches Sn–F"}, {"frequency_cm-1": 464, "symmetry": "B1u (∥ c)", "relative_intensity": 22, "raman_active": false, "kinetic_energy": "F 87%", "motion": "stretches Sn–F"}, {"frequency_cm-1": 464, "symmetry": "Ag", "relative_intensity": null, "raman_active": true, "kinetic_energy": "F 80%", "motion": "stretches Sn–F"}, {"frequency_cm-1": 501, "symmetry": "B3u (∥ a)", "relative_intensity": 2, "raman_active": false, "kinetic_energy": "F 80%", "motion": "stretches Sn–F"}, {"frequency_cm-1": 516, "symmetry": "B3u (∥ a)", "relative_intensity": 7, "raman_active": false, "kinetic_energy": "O 69%, P 26%", "motion": "bends HPO₄ groups"}, {"frequency_cm-1": 517, "symmetry": "Ag", "relative_intensity": null, "raman_active": true, "kinetic_energy": "O 69%, P 26%", "motion": "bends HPO₄ groups"}, {"frequency_cm-1": 532, "symmetry": "B2u (∥ b)", "relative_intensity": 4, "raman_active": false, "kinetic_energy": "O 69%, P 30%", "motion": "bends HPO₄ groups"}, {"frequency_cm-1": 532, "symmetry": "Au", "relative_intensity": null, "raman_active": false, "kinetic_energy": "O 70%, P 29%", "motion": "bends HPO₄ groups"}, {"frequency_cm-1": 533, "symmetry": "B1g", "relative_intensity": null, "raman_active": true, "kinetic_energy": "O 69%, P 29%", "motion": "bends HPO₄ groups"}, {"frequency_cm-1": 533, "symmetry": "B3g", "relative_intensity": null, "raman_active": true, "kinetic_energy": "O 70%, P 28%", "motion": "bends HPO₄ groups"}, {"frequency_cm-1": 536, "symmetry": "B1u (∥ c)", "relative_intensity": 0, "raman_active": false, "kinetic_energy": "O 71%, P 25%", "motion": "bends HPO₄ groups"}, {"frequency_cm-1": 538, "symmetry": "B2g", "relative_intensity": null, "raman_active": true, "kinetic_energy": "O 70%, P 25%", "motion": "bends HPO₄ groups"}, {"frequency_cm-1": 566, "symmetry": "B1u (∥ c)", "relative_intensity": 10, "raman_active": false, "kinetic_energy": "O 80%, P 17%", "motion": "bends HPO₄ groups"}, {"frequency_cm-1": 592, "symmetry": "B2g", "relative_intensity": null, "raman_active": true, "kinetic_energy": "O 79%", "motion": "bends HPO₄ groups"}, {"frequency_cm-1": 596, "symmetry": "Ag", "relative_intensity": null, "raman_active": true, "kinetic_energy": "O 77%", "motion": "bends HPO₄ groups"}, {"frequency_cm-1": 596, "symmetry": "B3u (∥ a)", "relative_intensity": 2, "raman_active": false, "kinetic_energy": "O 80%", "motion": "bends HPO₄ groups"}, {"frequency_cm-1": 650, "symmetry": "B2u (∥ b)", "relative_intensity": 11, "raman_active": false, "kinetic_energy": "H 96%", "motion": "bends HPO₄ groups"}, {"frequency_cm-1": 650, "symmetry": "B1g", "relative_intensity": null, "raman_active": true, "kinetic_energy": "H 96%", "motion": "bends HPO₄ groups"}, {"frequency_cm-1": 654, "symmetry": "Au", "relative_intensity": null, "raman_active": false, "kinetic_energy": "H 98%", "motion": "bends HPO₄ groups"}, {"frequency_cm-1": 654, "symmetry": "B3g", "relative_intensity": null, "raman_active": true, "kinetic_energy": "H 98%", "motion": "bends HPO₄ groups"}, {"frequency_cm-1": 833, "symmetry": "B1u (∥ c)", "relative_intensity": 21, "raman_active": false, "kinetic_energy": "O 65%, P 32%", "motion": "stretches P–O"}, {"frequency_cm-1": 860, "symmetry": "B2g", "relative_intensity": null, "raman_active": true, "kinetic_energy": "O 66%, P 30%", "motion": "stretches P–O"}, {"frequency_cm-1": 870, "symmetry": "Ag", "relative_intensity": null, "raman_active": true, "kinetic_energy": "O 73%, P 26%", "motion": "stretches P–O"}, {"frequency_cm-1": 872, "symmetry": "B3u (∥ a)", "relative_intensity": 5, "raman_active": false, "kinetic_energy": "O 73%, P 26%", "motion": "stretches P–O"}, {"frequency_cm-1": 1003, "symmetry": "B1u (∥ c)", "relative_intensity": 9, "raman_active": false, "kinetic_energy": "O 88%", "motion": "stretches P–O symmetrically"}, {"frequency_cm-1": 1014, "symmetry": "B2g", "relative_intensity": null, "raman_active": true, "kinetic_energy": "O 82%, P 17%", "motion": "stretches P–O symmetrically"}, {"frequency_cm-1": 1015, "symmetry": "Ag", "relative_intensity": null, "raman_active": true, "kinetic_energy": "O 81%, P 15%", "motion": "stretches P–O symmetrically"}, {"frequency_cm-1": 1015, "symmetry": "B3u (∥ a)", "relative_intensity": 2, "raman_active": false, "kinetic_energy": "O 81%, P 15%", "motion": "stretches P–O symmetrically"}, {"frequency_cm-1": 1030, "symmetry": "B2u (∥ b)", "relative_intensity": 100, "raman_active": false, "kinetic_energy": "O 57%, P 42%", "motion": "stretches P–O antisymmetrically"}, {"frequency_cm-1": 1030, "symmetry": "Au", "relative_intensity": null, "raman_active": false, "kinetic_energy": "O 57%, P 42%", "motion": "stretches P–O antisymmetrically"}, {"frequency_cm-1": 1034, "symmetry": "B1g", "relative_intensity": null, "raman_active": true, "kinetic_energy": "O 57%, P 42%", "motion": "stretches P–O antisymmetrically"}, {"frequency_cm-1": 1034, "symmetry": "B3g", "relative_intensity": null, "raman_active": true, "kinetic_energy": "O 57%, P 42%", "motion": "stretches P–O antisymmetrically"}, {"frequency_cm-1": 1103, "symmetry": "Ag", "relative_intensity": null, "raman_active": true, "kinetic_energy": "H 49%, O 37%", "motion": "bends HPO₄ groups"}, {"frequency_cm-1": 1103, "symmetry": "B3u (∥ a)", "relative_intensity": 12, "raman_active": false, "kinetic_energy": "H 49%, O 37%", "motion": "bends HPO₄ groups"}, {"frequency_cm-1": 1116, "symmetry": "B1u (∥ c)", "relative_intensity": 1, "raman_active": false, "kinetic_energy": "O 56%, P 37%", "motion": "stretches P–O antisymmetrically"}, {"frequency_cm-1": 1118, "symmetry": "B2g", "relative_intensity": null, "raman_active": true, "kinetic_energy": "O 56%, P 38%", "motion": "stretches P–O antisymmetrically"}, {"frequency_cm-1": 1148, "symmetry": "B3u (∥ a)", "relative_intensity": 81, "raman_active": false, "kinetic_energy": "H 36%, P 33%, O 31%", "motion": "stretches P–O antisymmetrically"}, {"frequency_cm-1": 1148, "symmetry": "Ag", "relative_intensity": null, "raman_active": true, "kinetic_energy": "H 36%, P 33%, O 31%", "motion": "stretches P–O antisymmetrically"}, {"frequency_cm-1": 1279, "symmetry": "B1u (∥ c)", "relative_intensity": 7, "raman_active": false, "kinetic_energy": "H 83%", "motion": "bends HPO₄ groups"}, {"frequency_cm-1": 1286, "symmetry": "B2g", "relative_intensity": null, "raman_active": true, "kinetic_energy": "H 83%", "motion": "bends HPO₄ groups"}, {"frequency_cm-1": 3299, "symmetry": "Ag", "relative_intensity": null, "raman_active": true, "kinetic_energy": "H 94%", "motion": "stretches O–H"}, {"frequency_cm-1": 3299, "symmetry": "B3u (∥ a)", "relative_intensity": 68, "raman_active": false, "kinetic_energy": "H 94%", "motion": "stretches O–H"}, {"frequency_cm-1": 3428, "symmetry": "B1u (∥ c)", "relative_intensity": 50, "raman_active": false, "kinetic_energy": "H 94%", "motion": "stretches O–H"}, {"frequency_cm-1": 3444, "symmetry": "B2g", "relative_intensity": null, "raman_active": true, "kinetic_energy": "H 94%", "motion": "stretches O–H"}]}, "structure": {"cell": {"a": 4.74, "b": 5.187, "c": 18.553}, "sites": [["Na", "4c", 0.2252, 0.25, 0.008], ["Sn", "4c", 0.286, 0.25, 0.6411], ["H", "4c", 0.1822, 0.25, 0.2557], ["P", "4c", 0.263, 0.25, 0.3714], ["O", "4c", 0.3493, 0.25, 0.2872], ["O", "4c", 0.4461, 0.25, 0.1232], ["O", "8d", 0.0997, 0.5091, 0.9039], ["F", "4c", 0.1645, 0.25, 0.5358]], "relaxed_in": "r²SCAN+rVV10", "starting_structure": "a measured one from the Crystallography Open Database"}, "ground_state": {"method": "r²SCAN+rVV10", "program": "dft", "energy_above_hull_meV_per_atom": 0, "magnetic_order": "none"}, "notes_on_the_results": {"notes": ["The second strongest line, at 1148 cm⁻¹, is 81% as strong as the strongest, so a small error could make them change places.", "The Born charges, as means over directions and each element's atoms, are 1.17 for Na, 2.78 for Sn, 0.68 for H, 3.65 for P, −1.77 for O and −1.20 for F. A line's dipole needn't follow from the mean Born charges, since their principal values run from 2.10 to 3.50 for Sn, from 0.40 to 1.21 for H, from 2.85 to 4.12 for P, from −3.30 to −0.99 for O and from −1.99 to −0.79 for F.", "The polar mode at 52 cm⁻¹ is so soft that a small error in the forces would move it far."]}, "run_times": {"this_property": ["r²SCAN+rVV10 finite-difference Γ-point phonons with their ground state (36 atoms, 24 k-points): 3.5 min on 16 vCPUs (AMD EPYC).", "r²SCAN DFPT permittivity and Born charges with their ground state (36 atoms, 24 k-points, further k-points of its own for the field's response): 33 s on 16 vCPUs (AMD EPYC).", "Together these used 64 vCPU-minutes."]}}